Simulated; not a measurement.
{"formula": "Y2Mo3O12", "space_group": "P-42_1m", "property": "point defect", "of": {"defect": "Cl on O's site", "site": ["O", "8f", 0.0407, 0.8095, 0.0967]}, "method": {"name": "HSE06 supercell at one k-point, with the atoms held where r²SCAN left them after a search in PBEsol, and corrected for its size", "program": "VASP 6.6.1, with our DFT code for the band gap and the permittivities, and pydefect 0.10.1 for the correction"}, "notes": ["Only the nearest neighbours are listed, so longer bonds may be left out.", "In such a compound of Mo, HSE06's gap may be too wide as well as too narrow, and the levels' depths err with it.", "The remaining notes are on the crystal's structure and ground state.", "A real form can lie above another if it is made at high pressure or temperature. DFT can also misrank two forms, as r²SCAN puts rutile above anatase, and hcp Co above bcc.", "In a wide-gap oxide of Ti, V, Nb, Ta, Mo or W, the gap in r²SCAN is typically 0 to 15% below the measured edge of absorption, by our tests."], "caution": "The crystal's structure or ground state is in some doubt; see the notes after the results.", "values": {"host_band_gap_eV": 5.02, "stable_charges": [1, 0], "transition_levels": [{"charges": "+1/0", "above_valence_band_eV": 3.93, "below_conduction_band_eV": 1.09}]}, "structure": {"cell": {"a": 7.366, "c": 10.569}, "sites": [["Y", "4e", 0.1865, 0.6865, 0.2615], ["Mo", "2a", 0, 0, 0], ["Mo", "4e", 0.2069, 0.7069, 0.6444], ["O", "4e", 0.1946, 0.6946, 0.4789], ["O", "4e", 0.3734, 0.8734, 0.6904], ["O", "8f", 0.0045, 0.225, 0.704], ["O", "8f", 0.0407, 0.8095, 0.0967]], "relaxed_in": "r²SCAN", "starting_structure": "a calculated one from the Materials Project"}, "ground_state": {"method": "r²SCAN", "program": "our DFT code", "energy_above_hull_meV_per_atom": 8, "magnetic_order": "none"}, "notes_on_the_results": {"notes": ["Charges from +1 to −1 were calculated, in a supercell of 68 atoms whose images lie 10.4 Å apart. There, at one mean-value k-point, away from Γ, VASP relaxed 13 defect structures with PBEsol, and then, with r²SCAN, the best at each charge that the defect held. A relaxation stops, often at its first step in the second functional, once it is predicted to gain under 4 meV more in the first or 8 meV in the second, and that gain is counted. One that runs out of steps may have up to 50 meV left. The size correction (after Kumagai and Oba) uses a static permittivity of 8.0 to 8.3 by axis. Of three sites it is on the one that is lowest at a charge of +1, by 0.26 and 0.96 eV in PBEsol. Its other charges were started only there, and on another site its levels may differ. Of the four sites that O has, only three were calculated.", "VASP then ran HSE06 on two of the defect's structures and on the perfect cell, with the atoms held. Those are the states that were stable in r²SCAN or might become so, and the hybrid hasn't tested any other charge. The valence-band top is the perfect cell's highest level, moved by r²SCAN's step from its k-point to the true top, and the gap of 5.0 eV is HSE06's by our DFT code.", "As the Fermi level rises through the gap, the defect's charge goes from +1 to 0. (+1/0) lies 3.93 eV above the valence-band top and 1.09 eV below the conduction-band bottom. No negative state was found to be stable in the gap.", "Counting from the valence-band top, the study from r²SCAN's energies, in the same gap, has (+1/0) at 4.00 eV.", "At a charge of +1, it has 1 Mo at 2.26 Å and 1 Y at 2.97 Å, where O had 1 Mo at 1.76 Å and 1 Y at 2.24 Å, and lies 1.0 Å off the site. At a charge of 0, with one unpaired electron and 79% of the atoms' spin on one Mo, it has 1 Mo at 2.35 Å and 1 Y at 2.88 Å, where O had 1 Mo at 1.76 Å and 1 Y at 2.24 Å, and lies 1.1 Å off the site.", "The remaining notes are on the crystal's structure and ground state.", "The crystal lies 8 meV per atom above another structure of this formula, one built by analogy with a form of Sm₂Mo₃O₁₂, in space group C2/c."], "on_the_method": {"known_error": "Twenty donors' levels were 0.13 eV from measured ones on average, but the eight deeper than 0.1 eV were 0.3 off and the worst 1.2."}}, "run_times": {"this_property": ["Our DFT code, r²SCAN single point (34 atoms, 3×3×3 k-mesh): 24 s on 4 vCPUs (Intel Xeon).", "Our DFT code, HSE06 single point with band energies (34 atoms, 8 k-points, bands at 1 k-point): 2.3 min on 16 vCPUs (Intel Xeon).", "Our DFT code, r²SCAN single point with band energies (34 atoms, 32 k-points, bands at 4 k-points): 42 s on 4 vCPUs (Intel Xeon).", "Our DFT code, r²SCAN DFPT Γ-point phonons, permittivity and Born charges with their ground state (34 atoms, 3×3×3 k-mesh, further k-points of its own for the field's response): 1.7 min on 16 vCPUs (AMD EPYC).", "pydefect, finite-size charge corrections, 13 runs: 2 to 3 s each on 4 vCPUs, summing to 30 s.", "Its runs, timed or not, include those on the perfect crystal, and the semilocal search for the defect's structures."]}}